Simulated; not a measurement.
{"formula": "Rb4U3O8(AsO4)2", "space_group": "P2_1/m", "property": "relaxed structure and formation energy", "method": {"name": "r²SCAN", "program": "dft", "known_error": "On compounds of Pa to Cm in our tests, with or without rVV10, it missed over 50 measured formation enthalpies by 0.07 to 0.08 eV per atom and 147 volumes by 2.2% on average."}, "notes": ["A learned potential took the relaxation's first steps, and DFT finished it. No distortion of lower symmetry was looked for, except any that an order of spins or orbitals brings, so the crystal may be unstable against one.", "The values with spin–orbit coupling rest on a further run, with no atom moved. All the others leave it out. With Pa to Cm we haven't tested the coupling's effect on the formation energy against measurement, and it can differ much between functionals and between programs.", "The hull is built from a list of measured and predicted phases of these elements, in the same method. Most of those were relaxed by a learned potential and then loosely by DFT, which in a few left the potential's cell as it was.", "In our tests the cohesive energies of Th to Cm missed by up to 1 eV per atom.", "A label such as Rb1 counts that element's sites, in the structure's order.", "The formation energy is relative to bcc Rb, α-U, black As (not its usual form) and O₂ molecules.", "Our list of phases has no other structure of this formula, so none was compared.", "Uranium has no stable isotope, so this crystal is radioactive.", "Where empty 5f levels set the gap, that in r²SCAN can be far narrower than a hybrid functional's, and we haven't tested it against measurement.", "With spin–orbit coupling a gap in r²SCAN is usually too narrow, so it needn't be nearer the real one than the gap without."], "caution": "Some of these results are doubtful; see the notes after them.", "values": {"formation_energy_eV_per_atom": -2.587, "energy_above_hull_meV_per_atom": 0, "cohesive_energy_eV_per_atom": 5.41, "band_gap_eV": 2.27, "gap_is_direct": true, "least_direct_gap_eV": 2.27, "density_g_per_cm3": 5.58, "volume_Å3_per_atom": 17.39, "magnetic_order": "none", "formation_energy_with_spin_orbit_eV_per_atom": -2.603, "band_gap_with_spin_orbit_eV": 1.89, "least_direct_gap_with_spin_orbit_eV": 1.89, "dimensions_of_bonding": 3, "is_polar": false, "nearest_neighbours_Å": {"As–O": 1.65, "U–O": 1.82, "Rb–O": 2.78}, "neighbours": {"Rb1": "10 O (2 at 2.80 and 8 at 3.14 to 3.63 Å, the nearest two 180° apart)", "Rb2": "7 O at 2.83 to 3.17 Å", "Rb3": "8 O at 2.78 to 3.53 Å [3 more O at 4.07 to 4.17 Å]", "U1": "8 O (2 at 1.82, 2 at 2.24 to 2.27 and 4 at 2.59 to 2.65 Å, the nearest two 180° apart) [distorted UO₈ hexagonal bipyramid]", "U2": "7 O (2 at 1.82 to 1.83 and 5 at 2.27 to 2.43 Å, the nearest two 177° apart) [distorted UO₇ pentagonal bipyramid]", "As": "4 O (1 at 1.65, 1 at 1.69 and 2 at 1.71 Å) [AsO₄ tetrahedron, angles 96 to 116°]", "O1, O4 and O5": "1 U at 1.82 to 1.83 Å and 3 Rb at 2.83 to 3.16 Å", "O2": "3 U (1 at 2.24 and 2 at 2.27 Å)", "O3": "3 U at 2.27 Å and 1 Rb at 3.17 Å", "O6": "1 As at 1.65 Å and 3 Rb (1 at 2.78, 1 at 2.80 and 1 at 2.85 Å)", "O7": "1 U at 1.82 Å and 3 Rb (1 at 2.85, 1 at 2.90 and 1 at 3.63 Å)", "O8": "1 As at 1.71 Å, 2 U at 2.36 and 2.65 Å and 1 Rb at 3.43 Å", "O9": "1 As at 1.69 Å, 1 U at 2.37 Å and 2 Rb at 3.38 and 3.53 Å", "O10": "1 As at 1.71 Å, 2 U at 2.43 and 2.59 Å and 1 Rb at 2.94 Å"}, "shortest_distances_of_other_pairs_Å": {"Rb–As": 3.62, "U–U": 3.73, "Rb–Rb": 3.93}, "lowest_mixture_of_other_formulas": [{"formula": "Rb2UAs2O9", "space_group": "Pmmn", "share_of_atoms": 0.56, "formation_energy_eV_per_atom": -2.18, "structure_is_by_analogy": true}, {"formula": "Rb2U2O7", "space_group": "Imma", "share_of_atoms": 0.44, "formation_energy_eV_per_atom": -3.064, "structure_is_by_analogy": true}], "energy_above_that_mixture_meV_per_atom": -18}, "structure": {"cell": {"a": 7.009, "b": 17.482, "c": 7.098, "beta": 90.86}, "sites": [["Rb", "2a", 0, 0, 0], ["Rb", "2e", 0.0524, 0.25, 0.9593], ["Rb", "4f", 0.1037, 0.1174, 0.4628], ["U", "2e", 0.579, 0.25, 0.284], ["U", "4f", 0.4232, 0.6433, 0.2173], ["As", "4f", 0.4003, 0.5541, 0.7134], ["O", "2e", 0.3196, 0.25, 0.2619], ["O", "2e", 0.5706, 0.25, 0.5994], ["O", "2e", 0.5997, 0.25, 0.9649], ["O", "2e", 0.8384, 0.25, 0.3083], ["O", "4f", 0.1635, 0.637, 0.2392], ["O", "4f", 0.1913, 0.516, 0.6591], ["O", "4f", 0.3185, 0.1438, 0.81], ["O", "4f", 0.3742, 0.6182, 0.8932], ["O", "4f", 0.4216, 0.5081, 0.2359], ["O", "4f", 0.477, 0.6196, 0.5515]], "relaxed_in": "r²SCAN", "before_relaxation": {"source": "a measured one from the Crystallography Open Database", "space_group": "P2_1/m", "cell": {"a": 6.978, "b": 17.451, "c": 7.087, "beta": 90.81}, "sites": [["Rb", "2a", 0, 0, 0], ["Rb", "2e", 0.0518, 0.25, 0.9585], ["Rb", "4f", 0.1051, 0.1161, 0.4601], ["U", "2e", 0.5788, 0.25, 0.282], ["U", "4f", 0.4228, 0.6439, 0.2202], ["As", "4f", 0.3995, 0.5542, 0.7162], ["O", "2e", 0.3195, 0.25, 0.2602], ["O", "2e", 0.5671, 0.25, 0.5993], ["O", "2e", 0.6029, 0.25, 0.9644], ["O", "2e", 0.8381, 0.25, 0.3075], ["O", "4f", 0.1645, 0.637, 0.2413], ["O", "4f", 0.1909, 0.5154, 0.6648], ["O", "4f", 0.3201, 0.1447, 0.8066], ["O", "4f", 0.3779, 0.6174, 0.8963], ["O", "4f", 0.4218, 0.5086, 0.2407], ["O", "4f", 0.4714, 0.6201, 0.554]]}}, "measured": ["Measured at an unlisted temperature: a = 6.978 Å, b = 17.451 Å, c = 7.087 Å and β = 90.81° (Liu et al., Inorganic chemistry, 2014; COD 4340848). The relaxed volume is 0.8% larger. In the measured cell, the relaxed fractional coordinates put every atom within 0.05 Å of its measured place."], "notes_on_the_results": {"notes": ["Through its 8 O, U1 shares edges with 4 U and 2 As. Through its 7 O, U2 shares edges with 3 U, and corners with 3 As. Through its 4 O, As shares an edge with 1 U, and corners with 3 U. That count leaves out Rb.", "The Rb₂U₂O₇ in the mixture lies 12 meV per atom below a measured form, which is in space group P2_1/c (COD 1529012).", "The relaxed crystal is itself among the listed phases, one from the Materials Project, and the Materials Project or the COD lists a sample in its space group.", "No moments survive from a start with parallel spins.", "The band gap is direct, at Γ. The valence bands are as high at the zone-boundary point k = (0, 0.5, 0), to within 0.01 eV. Here k is in the reciprocal axes of the conventional cell.", "Its band edges weren't searched for again with spin–orbit coupling, so its gap with that may be too wide."]}, "run_times": {"relaxation_and_ground_state": ["The learned potential PET-OMat, first guess at the structure, which DFT may not use (50 atoms): 13 s on 4 vCPUs (AMD EPYC).", "r²SCAN single point, 2 runs (50 atoms): 34 s (8 k-points) and 3.6 min (12 k-points, spin-polarised) on 4 vCPUs (Intel Xeon 6975P-C).", "r²SCAN single point (50 atoms, 60 k-points): 32 s on 16 vCPUs (AMD EPYC).", "r²SCAN relaxation (50 atoms, 12 k-points, 10 steps): 2.8 min on 16 vCPUs (AMD EPYC).", "r²SCAN single point with band energies (50 atoms, 12 k-points, bands at 42 k-points): 6 s on one H100 GPU.", "r²SCAN single point with band energies (50 atoms, 12 k-points, bands at 26 k-points): 59 s on 16 vCPUs (Intel Xeon).", "r²SCAN+SOC single point with band energies (50 atoms, 8 k-points, bands at 13 k-points): 11 min on 16 vCPUs (Intel Xeon).", "Together these used 4.4 vCPU-hours and 6 s of an H100."]}}